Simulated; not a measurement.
{"material": "amorphous Ge₅₀Se₂₉Te₂₁", "nominal_atomic_percent": {"Ge": 50.0, "Se": 29.0, "Te": 21.0}, "how_its_cells_were_made": "A learned potential (a NEP) cooled 6 melts of about 100 atoms (starting temperature 1200 K) at 0.7 K/ps, under 0.3 GPa, and another, PET-MAD, annealed them. VASP, in r²SCAN+rVV10 without spin, then relaxed each glass's atoms and volume at 0 K. The melts were cooled under a load, which was chosen to bring six trial glasses near their measured densities. So fast a quench leaves more disorder than a real glass has, and the composition may really crystallise or unmix.", "cell": "Number 6 of 6. One cell's values scatter about the glass's.", "atoms_in_the_cell": {"Ge": 50, "Se": 29, "Te": 21}, "structure": {"method": "A learned potential's quench, last relaxed in r²SCAN+rVV10 by our DFT code.", "cubic_cell_side_angstrom": 14.101, "positions_angstrom": {"Ge": [[6.77, 7.22, 10.34], [1.03, 4.26, 5.14], [4.98, 3.02, 0.14], [0.72, 3.67, 8.9], [3.91, 1.96, 12.07], [12.56, 6.74, 12.82], [7.42, 12.35, 13.26], [13.99, 8.41, 3.88], [9.86, 6.78, 7.21], [9.47, 13.62, 10.14], [5.63, 13.14, 7.75], [8.56, 4.81, 0.36], [6.7, 3.31, 3.9], [2.7, 12.27, 12.2], [6.72, 0.87, 3.32], [12.03, 13.88, 2.86], [8.55, 13.35, 4.34], [1.68, 12.11, 2.31], [12.25, 4.76, 0.29], [1.49, 1.71, 12.07], [8.93, 12.1, 8.14], [13.89, 9.63, 10.87], [12.47, 6.52, 10.33], [10.68, 3.12, 3.13], [7.96, 5.64, 6.1], [13.38, 11.78, 5.46], [11.93, 1.33, 11.31], [4.46, 5.91, 5.85], [5.53, 5.2, 11.48], [2.1, 10.66, 10.38], [6.98, 8.92, 8.26], [3.48, 0.12, 8.87], [8.94, 10.4, 12.24], [10.18, 7.35, 13.64], [0.61, 6.49, 2.21], [7.9, 7.09, 3.91], [9.77, 10.39, 1.86], [13.31, 12.35, 9.77], [2.91, 10.97, 4.27], [3.79, 13.88, 2.11], [11.42, 3.83, 7.22], [2.11, 6.07, 11.5], [11.72, 11.04, 3.66], [4.83, 12.02, 5.62], [10.25, 7.17, 9.57], [2.82, 3.76, 3.58], [10.43, 1.64, 13.7], [5.54, 7.92, 4.75], [4.62, 8.81, 13.15], [5.84, 11.03, 2.28]], "Se": [[7.7, 0.03, 6.97], [2.42, 12.01, 8.41], [11.72, 8.79, 4.65], [12.46, 4.23, 9.61], [11.88, 6.05, 6.23], [4.42, 13.77, 11.2], [5.93, 0.61, 1.0], [4.12, 9.15, 3.1], [2.98, 5.91, 2.6], [10.33, 1.65, 9.49], [10.5, 4.02, 12.8], [10.82, 9.77, 13.76], [6.07, 5.57, 7.64], [10.78, 1.02, 4.54], [3.74, 11.03, 13.9], [6.86, 11.28, 4.56], [13.99, 7.9, 9.13], [6.95, 3.62, 12.66], [11.49, 12.88, 11.42], [6.61, 5.24, 2.55], [7.2, 8.59, 12.38], [4.59, 3.5, 5.26], [8.43, 3.34, 5.54], [8.65, 5.73, 10.5], [7.98, 0.2, 11.9], [3.96, 5.73, 13.2], [4.58, 0.23, 4.45], [8.81, 2.52, 1.49], [13.51, 4.86, 3.57]], "Te": [[4.69, 9.12, 6.96], [0.76, 8.03, 13.04], [0.53, 13.75, 4.17], [7.45, 9.03, 1.51], [8.94, 9.09, 6.34], [10.17, 9.77, 9.96], [12.06, 12.88, 7.48], [2.3, 2.01, 1.78], [9.14, 12.88, 1.31], [0.89, 13.71, 13.53], [3.83, 8.66, 10.53], [4.32, 3.43, 9.93], [13.66, 10.3, 1.97], [1.16, 9.81, 5.89], [12.58, 2.06, 1.29], [1.98, 6.08, 6.78], [13.84, 2.51, 6.56], [0.34, 1.0, 9.81], [0.53, 3.98, 12.73], [6.6, 11.29, 9.47], [10.77, 6.41, 2.02]]}}, "density": {"method": "The volume that VASP's r²SCAN+rVV10 gave after the learned potential's quench.", "known_error": "It was about 4% under the measured density in 32 chalcogenide glasses and films.", "g_per_cm3": 5.09}, "thermal_conductivity": {"method": "Calculated by the harmonic theory of Allen and Feldman, in r²SCAN+rVV10 without spin, by our plane-wave PAW DFT code. That relaxed the cell's atoms again at its volume, to 0.003 eV/Å, and found its force constants by perturbation theory, at 300 eV and Γ. They were interpolated to 4×4×4 wavevectors. The long-ranged forces of the Born charges are left out in this cell, where the filled and empty levels at that k-point, which may be a defect's, lie within 0.5 eV, and the levels there are smeared by 0.05 eV. A mode's diffusivity sums its couplings to the others by the heat flux, and we gave that sum's delta function a Gaussian's standard deviation of 0.37 meV, which is four spacings of the lower half of the modes. The modes have Bose–Einstein statistics, and the structure is frozen at every temperature. Anharmonicity, the long free paths of sound waves, any electrons' heat and a film's interfaces are left out.", "known_error": "It usually reads low, and it failed its check on changes. For about 35 chalcogenide glasses and films at room temperature, it gave a median of about 0.75 of the measured value, and 0.6 to 1.15 for eight in ten. Most bulk selenides read about 0.7, as did Ge₂Sb₂Te₅, the best-measured film, while one laboratory's films and two Te-rich glasses mostly read high. It followed the changes among bulk Ge–Ga–Se glasses, but among like tellurides it did worse than assuming none. Other temperatures are unchecked, and many such glasses soften or crystallise below 600 K.", "at_300_k_w_per_m_k": 0.189, "along_x_y_and_z_at_300_k_w_per_m_k": [0.199, 0.203, 0.163], "by_temperature_w_per_m_k": {"100 K": 0.171, "150 K": 0.181, "200 K": 0.185, "250 K": 0.187, "300 K": 0.189, "400 K": 0.19, "500 K": 0.19, "600 K": 0.191}}, "run_times": ["r²SCAN+rVV10 relaxation, perturbation theory and Allen–Feldman sums in our DFT code (100 atoms): 820 s on 16 vCPUs (AMD EPYC)."]}